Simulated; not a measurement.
{"molecule": "NbCl5(thf)", "what": "The cross section and rate for the ionisation of pentachloro(tetrahydrofuran)niobium by electrons, with its polarisability, in the gas", "formula": "C4H8Cl5NbO", "ligands": {"thf": "tetrahydrofuran"}, "about": "Each species is calculated as one molecule in vacuum, in its lowest form found. Molecules are chosen to fill series, and some have never been made.", "series": ["The ions of MCl5(thf), in the gas", "The ions of NbCl5L (L neutral), in the gas"], "method": {"structure": "The lowest form found of the neutral, a singlet, from starts that the learned potential OrbMol-v2 proposed. It was relaxed in ωB97X-D3(BJ), in PySCF.", "cross_section": "The binary-encounter-Bethe (BEB) model of Kim and Rudd (Phys. Rev. A 50, 3954), a formula with no fitted constant, on the binding and kinetic energies of Hartree–Fock orbitals from PySCF 2.15.1. Those are in def2-TZVP. The level with the largest share (78%) of the orbital that ωB97X-D3(BJ)'s ion lacks is moved to ωB97M-V's vertical ionisation energy, as is any that lies above that, and the others keep Hartree–Fock's energies, which are often too deep. The rates depend strongly on those levels, so they're rougher than the peak. It's the total over all the ions that a collision gives, but leaves out excitation followed by autoionisation. Orbitals of like energies are listed together. Atoms beyond Ne have that basis uncontracted, and SBKJC core potentials, after Huo and Kim (Chem. Phys. Lett. 319, 576). Ionisation from those cores is left out.", "on_G₀W₀'s_levels": "The same sum, on ωB97X-D3(BJ)'s orbitals in that basis, with their binding energies from PySCF's G₀W₀ (density-fitted, by analytic continuation), and with no level moved. Each estimates a band of the photoelectron spectrum, without spin–orbit coupling, though beyond about 20 eV a real band often breaks up into satellites. Levels that DFT puts deeper than 40 eV only keep DFT's energies, and are marked so. A level's make-up is Löwdin's, in the free atoms' orbitals.", "dipole_and_polarisability": "ωB97M-V without its VV10 term, in PySCF, with all electrons in x2c-TZVPPall and diffuse functions. The polarisability is the electronic part alone, from the dipole in small static fields."}, "checks_against_measurements": ["On 1 measured peak cross section of a transition metal's compound, BEB on Hartree–Fock's levels is off by 0.30 Å² (2.0%), but that is too few to judge. BEB on G₀W₀'s levels is off by 9.7%.", "The rates, and the cross sections away from the peak, aren't checked.", "On 23 measured first photoelectron bands of transition metals' compounds (mostly closed shells), G₀W₀ is off by a mean of 0.25 eV (2.6%) and at most 0.7 eV, which passes the limit of 5% that was set beforehand. Their deeper levels aren't checked.", "On 16 measured polarisabilities (of hydrides, halides, three metallocenes and OsO4), ωB97M-V is off by a mean of 0.31 Å³ (3.6%), which passes the limit of 6% that was set beforehand, as do its trends. It had no case like this one, so this counts as unchecked."], "vertical_ionisation_energy_eV": {"ωB97M-V": 10.44, "PBE0-D3(BJ)": 9.93, "r²SCAN-D4": 9.6, "B2GP-PLYP-D3(BJ)": 10.29}, "Hartree–Fock_orbitals_[binding_eV,kinetic_eV,electrons]": [[11.4, 26.0, 2, "moved to the ionisation energy"], [12.1, 25.4, 10], [12.7, 26.0, 2], [12.9, 44.0, 2], [13.6, 26.2, 2], [13.9, 29.8, 4], [14.1, 35.3, 2], [14.3, 24.0, 4], [14.7, 25.9, 4], [14.9, 30.9, 2], [15.4, 25.4, 2], [15.5, 28.3, 2], [16.1, 38.9, 2], [16.6, 38.3, 2], [17.2, 27.1, 2], [17.7, 42.8, 2], [20.0, 32.8, 2], [20.2, 36.8, 2], [23.2, 37.4, 2], [23.4, 41.6, 2], [28.2, 38.4, 2], [29.1, 16.6, 6], [29.6, 16.0, 2], [29.9, 20.7, 2], [30.2, 34.3, 2], [39.2, 67.0, 2], [50.9, 45.9, 6], [80.7, 31.5, 2], [307.2, 436.0, 8], [561.6, 794.4, 2]], "BEB_cross_section_Å²": {"12 eV": 0.211, "15 eV": 2.69, "20 eV": 9.38, "30 eV": 19.0, "50 eV": 27.3, "70 eV": 29.2, "100 eV": 28.5, "200 eV": 22.7, "500 eV": 13.3, "1000 eV": 8.07}, "its_peak": {"eV": 76, "Å²": 29.2}, "BEB_rate_coefficient_for_Maxwellian_electrons_m³_per_s": {"kT = 2 eV": {"value": 3.8e-16, "with_the_methods'_highest_and_lowest_ionisation_energies": [3.8e-16, 4.6e-16]}, "kT = 3 eV": {"value": 4.1e-15, "with_the_methods'_highest_and_lowest_ionisation_energies": [4.1e-15, 4.4e-15]}, "kT = 5 eV": {"value": 3.2e-14, "with_the_methods'_highest_and_lowest_ionisation_energies": [3.2e-14, 3.3e-14]}, "kT = 10 eV": {"value": 1.9e-13, "with_the_methods'_highest_and_lowest_ionisation_energies": [1.9e-13, 1.9e-13]}}, "on_G₀W₀'s_levels": {"G₀W₀_levels_[binding_eV,kinetic_eV,electrons,make-up]": [[10.4, 26.3, 2, "100% Cl 3p"], [11.0, 32.0, 2, "80% Cl 3p"], [11.1, 25.9, 8, "97% Cl 3p"], [11.3, 43.9, 2, "37% Cl 3p, 37% O 2p"], [11.5, 27.2, 2, "89% Cl 3p"], [12.4, 26.4, 4, "86% Cl 3p"], [13.0, 24.2, 2, "68% Cl 3p, 23% Nb 4d"], [13.0, 28.0, 2, "52% Cl 3p, 26% C 2p"], [13.0, 38.3, 2, "48% C 2p, 28% Cl 3p"], [13.1, 30.4, 2, "52% C 2p, 42% H 1s"], [13.4, 24.3, 2, "58% Cl 3p, 21% Nb 4d"], [13.4, 29.5, 2, "55% Cl 3p, 25% C 2p"], [13.6, 29.3, 2, "39% C 2p, 33% Cl 3p"], [13.8, 25.7, 2, "77% Cl 3p"], [13.8, 29.2, 2, "64% Cl 3p, 28% Nb 4d"], [14.5, 39.4, 2, "33% C 2p, 20% O 2p"], [15.3, 37.0, 2, "45% C 2p, 25% H 1s"], [16.0, 27.5, 2, "65% C 2p, 30% H 1s"], [16.1, 43.4, 2, "38% C 2p, 34% O 2p"], [18.1, 30.3, 2, "57% C 2p, 20% O 2p"], [18.2, 36.4, 2, "37% C 2p, 31% O 2p"], [20.8, 38.7, 2, "31% C 2p, 28% C 2s"], [20.8, 42.6, 2, "33% C 2s, 27% H 1s"], [24.3, 16.2, 4, "90% Cl 3s"], [24.4, 19.4, 2, "83% Cl 3s"], [24.6, 38.3, 2, "45% C 2s"], [24.7, 15.9, 2, "85% Cl 3s"], [25.3, 25.8, 2, "53% Cl 3s, 20% C 2s"], [25.7, 31.2, 2, "34% C 2s, 30% Cl 3s"], [33.1, 66.7, 2, "59% O 2s"], [45.1, 45.6, 6, "98% Nb 4p", "DFT's"], [70.5, 31.4, 2, "97% Nb 4s", "DFT's"], [281.2, 435.5, 8, "99% C 1s", "DFT's"], [525.1, 793.8, 2, "100% O 1s", "DFT's"]], "BEB_cross_section_Å²": {"12 eV": 0.847, "15 eV": 5.04, "20 eV": 13.1, "30 eV": 24.2, "50 eV": 32.9, "70 eV": 34.5, "100 eV": 33.3, "200 eV": 26.1, "500 eV": 15.1, "1000 eV": 9.11}, "its_peak": {"eV": 72, "Å²": 34.5}, "BEB_rate_coefficient_for_Maxwellian_electrons_m³_per_s": {"kT = 2 eV": 6.9e-16, "kT = 3 eV": 6.5e-15, "kT = 5 eV": 4.5e-14, "kT = 10 eV": 2.4e-13}, "agreement": "Its first level, at 10.42 eV, is within 1% of ωB97M-V's vertical ionisation energy. Its peak is 18% above that on Hartree–Fock's levels, and its rate at kT = 3 eV is 60% above theirs."}, "in_ωB97M-V": {"dipole_moment_D": 5.71, "mean_polarisability_Å³": 25.5}, "atoms_in_ωB97X-D3(BJ)_Å": "Nb 0.000 0.000 0.000; Cl 2.025 0.466 -1.033; Cl -2.221 -0.380 0.558; Cl -0.353 2.277 0.251; Cl 0.173 -2.200 -0.711; Cl 0.841 -0.342 2.054; C -1.012 0.433 -4.399; C -2.326 0.918 -3.782; C -1.899 1.286 -2.371; O -0.835 0.340 -2.053; C -0.393 -0.355 -3.257; H -0.372 1.289 -4.669; H -1.152 -0.189 -5.295; H -3.067 0.103 -3.760; H -2.769 1.774 -4.310; H -2.680 1.176 -1.608; H -1.470 2.297 -2.310; H 0.704 -0.371 -3.248; H -0.774 -1.385 -3.201", "run_times": ["ωB97X-D3(BJ) relaxations of a neutral species, with its vibrations, and its single points in four functionals and with spin–orbit coupling, and its ions at that structure, its Hartree–Fock orbitals and its dipole in small fields, in PySCF (19 atoms): 2,332 s on 16 vCPUs (AMD EPYC).", "ωB97X-D3(BJ) single points of a neutral and its cation, with the neutral's Hartree–Fock orbitals and G0W0 levels, in PySCF (19 atoms): 440 s on 16 vCPUs (AMD EPYC)."]}